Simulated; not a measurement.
{"material": "amorphous SiO₂/largely crystalline HfO₂ with an oxide layer of 75% Ho and 25% Ti", "family": "dipole layers between amorphous silica and largely crystalline hafnia", "design": {"dopant": "Ti", "codopant": "Ho", "share": 75}, "added_cations_1e14_per_cm2": {"Ho": 5.44, "Ti": 1.81}, "method": "Learned potentials made this structure. NEP89 quenched the two films, and PET-MAD relaxed them, and then, with every mass set to 25 u, melted the middle of the stack at 5000 K, held it at 3200 K for 4.5 ps, cooled it to 1400 K in 9 ps and then to 100 K, and relaxed it. r²SCAN in our DFT code at 500 eV (PAW, Γ point, dipole correction) then relaxed it for up to 12 steps, towards 0.12 eV/Å. Atoms tagged 0 stayed where the potentials put them, and those tagged 2 moved as one body. The undoped stacks' and crystalline oxides' values were calculated beforehand in our DFT code, with the same PAW files. A threshold shift is the vacuum step of a blank, which is the same stack with a layer of HfO₂, less this stack's. The learned potential is poor for open 4f shells, so it melted Y in place of Ho, and only the DFT relaxation tells the two apart. There Ho is trivalent, with its 4f electrons held in the core, so their levels are left out of the gap.", "check_against_measurements": "This method missed its check: for six elements, differences between mean shifts were 0.32 V off, where 0.25 was allowed and predicting no change gives 0.44. That supports a large change's direction, and not its size. The other quantities are unchecked. No measured shift was compared for Ho. Measured with Ti alone, in other stacks: about +0.25 V for 1 nm of its oxide (Maeng et al., Applied Physics Letters 96, 082905, 2010).", "limits": "There is no silicon channel, gate metal or fixed charge, and the layer was put at the interface by hand. The potentials have no explicit long-range electrostatics. PET-MAD's energies favour large dipoles more than r²SCAN's do, so it probably exaggerates differences between layers. The slab's free faces can set its gap. The melt's height is fixed by an assumed volume for each oxide, which the added thickness mostly repeats.", "note": "This is one small glass. Its step scatters from glass to glass by 0.6 to 1.2 V, depending on the layer, so only the mean of many is a prediction. A state's shares are as our DFT code divides it among the atoms, and another division would give other shares.", "caution": "Some of these results are doubtful; see the notes after them.", "zero_of_the_shifts": "The blank only adds HfO₂ to HfO₂, which should shift nothing, yet its vacuum step lies 0.26 ± 0.05 V from that of the stack with no layer, for an unknown cause. So the zero of these shifts is unsure by about that much, and those from the blank were mostly more negative than the measured ones. This layer's mean shift is negative from the blank and positive from the stack with no layer, so the calculation doesn't show which way it moves a threshold.", "threshold_shift_of_all_cells_V": {"mean": -0.199, "standard_error": 0.074, "cells": 127, "mean_from_the_stack_with_no_layer": 0.061}, "r2SCAN": {"vacuum_step_hafnia_less_silica_eV": -1.476, "slab_gap_eV": 3.281, "highest_filled_state_shares": {"O": 0.93, "Si": 0.0, "Hf": 0.03, "Ho": 0.03, "Ti": 0.01}, "lowest_empty_state_shares": {"O": 0.23, "Si": 0.0, "Hf": 0.07, "Ho": 0.02, "Ti": 0.68}, "threshold_shift_V": -0.378, "largest_force_left_eV_per_angstrom": 0.093, "dopants": {"Ho": {"effective_coordination_number": 5.47, "oxygen_bond_angstrom": 2.267, "share_of_its_oxygens_on_Si": 0.35, "share_of_its_oxygens_on_Hf": 0.73}, "Ti": {"effective_coordination_number": 4.34, "oxygen_bond_angstrom": 1.883, "share_of_its_oxygens_on_Si": 0.1, "share_of_its_oxygens_on_Hf": 0.9}}, "Si_O_Si_bridges": 43, "oxygens_on_one_Si": 10, "O_O_bonds": 0}, "structure_from_the_learned_potentials": {"cell_angstrom": [10.5, 10.5, 29.0], "elements": "O O O O O O O O O O Si O O Si O Si O Si Si Si O O Si O Si Si O O O O O O O O O Si Si Si Si O O O O Si Si Si Si O O O O O O Si O Si Si Si O Si Si O O O Si O O O O O O O Hf O O Hf O O O Hf Hf O Hf O Hf Hf Hf Hf O Hf O O Hf O O O Hf Hf Hf O O O O O O O O O O O O Hf Hf O Hf Hf O O O Hf O O Hf O O O O O Hf O O O O O O Hf O O Hf O O O O Hf Ho Ti O O Ho Ho O O O Ho O O O O O Ho Ti O Ho O O", "tags": "000000101001100110010111001110000001011111110011010100101011101010111111111211222211112211212122112222211112221211221211111121212122122122112222111111111111111111111", "positions_angstrom": [[5.554, 1.892, 6.172], [6.562, 4.452, 5.664], [10.26, 9.547, 7.609], [0.335, 1.472, 8.728], [4.855, 10.169, 7.536], [3.696, 0.195, 5.196], [8.802, 4.789, 11.696], [0.95, 10.071, 5.283], [1.306, 8.887, 12.632], [6.982, 8.707, 7.637], [5.445, 3.518, 6.466], [3.537, 7.315, 13.779], [4.823, 1.168, 11.226], [2.313, 3.588, 6.1], [0.058, 5.784, 7.875], [3.631, 6.903, 9.559], [8.537, 7.354, 12.204], [0.138, 5.9, 6.26], [1.889, 1.726, 8.332], [3.792, 6.493, 12.423], [4.656, 7.613, 8.442], [2.012, 7.07, 9.217], [9.965, 6.712, 16.556], [7.437, 3.499, 9.821], [2.177, 0.62, 5.656], [10.296, 10.442, 8.938], [4.997, 5.43, 12.604], [2.244, 0.634, 11.877], [8.758, 2.178, 11.599], [8.821, 9.131, 5.579], [3.919, 3.954, 6.008], [5.776, 3.847, 8.056], [0.394, 7.495, 5.911], [2.238, 0.575, 7.264], [6.264, 9.827, 5.396], [5.669, 10.244, 11.387], [7.304, 8.705, 6.024], [3.3, 1.604, 11.022], [0.674, 6.083, 9.33], [8.416, 6.964, 15.992], [8.877, 0.138, 9.71], [3.753, 5.256, 9.73], [3.973, 7.43, 11.07], [2.621, 4.609, 10.767], [7.601, 5.665, 6.106], [6.919, 4.729, 8.86], [8.648, 0.602, 11.256], [4.964, 9.5, 12.582], [7.612, 5.646, 7.729], [3.01, 3.156, 11.342], [9.173, 5.46, 5.66], [9.953, 0.059, 12.144], [2.057, 3.175, 7.647], [10.387, 9.056, 6.067], [0.817, 9.777, 10.044], [5.102, 0.3, 6.052], [5.551, 4.165, 13.481], [5.566, 8.991, 8.402], [1.198, 4.675, 9.99], [0.968, 10.082, 11.626], [7.855, 3.515, 11.411], [7.103, 7.134, 5.569], [6.653, 3.441, 12.499], [1.957, 2.213, 5.234], [8.535, 6.269, 11.022], [1.336, 4.87, 5.75], [5.734, 9.516, 9.919], [7.179, 5.963, 10.065], [8.976, 2.992, 16.494], [9.91, 6.649, 10.16], [2.938, 1.445, 9.48], [7.23, 0.078, 11.767], [3.582, 2.941, 18.602], [1.505, 1.655, 20.182], [7.508, 0.723, 15.709], [1.364, 7.193, 22.272], [1.895, 1.047, 14.94], [8.293, 1.698, 20.064], [8.364, 5.827, 23.748], [10.115, 4.528, 23.376], [4.867, 1.944, 22.275], [4.867, 5.824, 23.744], [8.071, 3.121, 18.318], [8.727, 9.791, 19.238], [10.205, 0.957, 19.431], [6.609, 6.057, 16.293], [6.613, 9.777, 23.374], [6.617, 4.531, 23.375], [6.158, 9.876, 17.745], [6.426, 0.475, 19.661], [6.613, 8.304, 21.982], [2.199, 4.338, 19.468], [1.364, 1.942, 22.276], [2.772, 4.929, 15.382], [1.363, 8.633, 23.797], [8.362, 0.575, 23.751], [4.847, 8.222, 18.349], [10.086, 8.252, 19.624], [10.112, 9.778, 23.375], [3.115, 3.054, 21.99], [10.115, 3.054, 21.988], [8.361, 8.634, 23.794], [4.868, 3.384, 23.801], [4.995, 7.278, 16.233], [1.958, 3.028, 17.249], [1.158, 6.911, 20.112], [6.662, 7.148, 18.186], [4.861, 0.575, 23.747], [10.115, 8.304, 21.985], [3.114, 8.305, 21.985], [4.767, 1.724, 20.132], [8.364, 7.192, 22.269], [6.661, 5.725, 19.595], [10.15, 2.954, 18.699], [4.864, 7.192, 22.27], [3.116, 4.528, 23.377], [4.863, 7.004, 20.108], [1.365, 5.823, 23.745], [10.226, 0.563, 17.336], [2.866, 2.943, 15.291], [8.52, 7.053, 20.174], [8.235, 4.459, 19.823], [3.032, 6.815, 15.764], [9.598, 9.604, 15.046], [8.365, 3.385, 23.801], [6.527, 1.858, 18.192], [10.112, 5.775, 21.789], [3.04, 9.026, 18.3], [8.365, 1.942, 22.276], [4.763, 4.57, 19.385], [1.364, 3.382, 23.804], [3.107, 0.526, 21.79], [4.418, 3.096, 13.954], [3.114, 5.777, 21.79], [10.11, 0.526, 21.791], [2.977, 10.437, 19.807], [4.864, 8.632, 23.798], [6.612, 0.526, 21.79], [5.684, 1.0, 16.441], [4.301, 0.006, 15.575], [1.361, 0.574, 23.749], [6.616, 5.776, 21.787], [6.617, 3.055, 21.987], [3.113, 9.78, 23.375], [10.022, 8.022, 13.67], [0.245, 3.634, 16.797], [0.42, 6.705, 15.288], [0.589, 3.226, 15.104], [8.412, 9.499, 16.926], [9.684, 1.304, 15.081], [4.93, 9.611, 19.954], [2.476, 5.584, 12.058], [0.951, 9.766, 19.648], [10.479, 4.873, 19.828], [10.245, 5.381, 17.489], [3.3, 6.512, 17.97], [6.274, 4.843, 14.786], [10.108, 7.957, 17.626], [6.875, 4.674, 17.7], [3.242, 9.674, 13.834], [3.288, 5.789, 19.629], [2.212, 8.617, 15.561], [1.909, 10.313, 16.763], [4.441, 2.746, 16.718], [3.243, 0.991, 18.186]]}, "structure_after_r2SCAN": {"cell_angstrom": [10.5, 10.5, 29.0], "elements": "O O O O O O O O O O Si O O Si O Si O Si Si Si O O Si O Si Si O O O O O O O O O Si Si Si Si O O O O Si Si Si Si O O O O O O Si O Si Si Si O Si Si O O O Si O O O O O O O Hf O O Hf O O O Hf Hf O Hf O Hf Hf Hf Hf O Hf O O Hf O O O Hf Hf Hf O O O O O O O O O O O O Hf Hf O Hf Hf O O O Hf O O Hf O O O O O Hf O O O O O O Hf O O Hf O O O O Hf Ho Ti O O Ho Ho O O O Ho O O O O O Ho Ti O Ho O O", "tags": "000000101001100110010111001110000001011111110011010100101011101010111111111211222211112211212122112222211112221211221211111121212122122122112222111111111111111111111", "positions_angstrom": [[5.554, 1.892, 6.172], [6.562, 4.452, 5.664], [10.26, 9.547, 7.609], [0.335, 1.472, 8.728], [4.855, 10.169, 7.536], [3.696, 0.195, 5.196], [8.838, 4.77, 11.663], [0.95, 10.071, 5.283], [1.346, 8.801, 12.498], [6.982, 8.707, 7.637], [5.445, 3.518, 6.466], [3.674, 7.242, 13.647], [4.857, 1.156, 11.177], [2.313, 3.588, 6.1], [0.058, 5.784, 7.875], [3.619, 6.874, 9.508], [8.514, 7.325, 12.186], [0.138, 5.9, 6.26], [1.889, 1.726, 8.332], [3.844, 6.405, 12.304], [4.656, 7.613, 8.442], [1.998, 7.058, 9.206], [10.02, 6.585, 16.305], [7.58, 3.487, 9.701], [2.177, 0.62, 5.656], [10.296, 10.442, 8.938], [4.979, 5.262, 12.407], [2.298, 0.586, 11.838], [8.883, 2.176, 11.518], [8.821, 9.131, 5.579], [3.919, 3.954, 6.008], [5.776, 3.847, 8.056], [0.394, 7.495, 5.911], [2.238, 0.575, 7.264], [6.264, 9.827, 5.396], [5.73, 10.252, 11.361], [7.304, 8.705, 6.024], [3.333, 1.586, 10.993], [0.661, 6.073, 9.326], [8.512, 6.853, 15.669], [8.882, 0.099, 9.706], [3.721, 5.223, 9.665], [4.017, 7.389, 11.002], [2.597, 4.576, 10.711], [7.601, 5.665, 6.106], [6.919, 4.729, 8.86], [8.702, 0.601, 11.239], [5.052, 9.464, 12.531], [7.612, 5.646, 7.729], [2.992, 3.131, 11.308], [9.173, 5.46, 5.66], [10.024, 0.078, 12.126], [2.057, 3.175, 7.647], [10.387, 9.056, 6.067], [0.841, 9.768, 10.003], [5.102, 0.3, 6.052], [5.582, 4.014, 13.268], [5.566, 8.991, 8.402], [1.163, 4.648, 9.966], [1.014, 10.058, 11.577], [7.949, 3.481, 11.295], [7.103, 7.134, 5.569], [6.68, 3.328, 12.276], [1.957, 2.213, 5.234], [8.522, 6.248, 11.004], [1.336, 4.87, 5.75], [5.797, 9.524, 9.9], [7.145, 5.919, 10.082], [9.056, 2.858, 16.156], [9.899, 6.648, 10.154], [2.957, 1.43, 9.456], [7.276, 0.132, 11.764], [3.584, 2.773, 18.348], [1.596, 1.555, 19.847], [7.623, 0.578, 15.386], [1.449, 7.06, 21.927], [1.907, 0.849, 14.773], [8.374, 1.6, 19.738], [8.449, 5.695, 23.402], [10.199, 4.395, 23.031], [4.951, 1.811, 21.93], [4.951, 5.692, 23.399], [8.144, 3.007, 17.977], [8.767, 9.692, 18.934], [10.284, 0.87, 19.103], [6.691, 5.97, 15.987], [6.697, 9.644, 23.029], [6.702, 4.399, 23.03], [6.263, 9.748, 17.401], [6.558, 0.324, 19.31], [6.698, 8.172, 21.637], [2.236, 4.216, 19.212], [1.448, 1.81, 21.931], [2.851, 4.763, 15.068], [1.448, 8.5, 23.452], [8.447, 0.442, 23.406], [4.964, 8.104, 18.01], [10.158, 8.154, 19.324], [10.197, 9.646, 23.03], [3.2, 2.921, 21.645], [10.199, 2.922, 21.643], [8.446, 8.501, 23.449], [4.952, 3.252, 23.456], [5.054, 7.138, 15.996], [1.993, 2.95, 16.97], [1.205, 6.814, 19.782], [6.793, 7.047, 17.872], [4.946, 0.442, 23.402], [10.199, 8.171, 21.64], [3.199, 8.173, 21.64], [4.833, 1.575, 19.771], [8.448, 7.06, 21.924], [6.757, 5.603, 19.257], [10.218, 2.843, 18.367], [4.948, 7.06, 21.925], [3.2, 4.395, 23.032], [4.951, 6.865, 19.76], [1.45, 5.691, 23.4], [10.244, 0.448, 17.035], [2.916, 2.772, 15.055], [8.602, 6.928, 19.835], [8.312, 4.333, 19.501], [3.05, 6.64, 15.548], [9.753, 9.447, 14.841], [8.45, 3.252, 23.456], [6.646, 1.703, 17.842], [10.196, 5.643, 21.444], [3.14, 8.839, 18.005], [8.449, 1.809, 21.931], [4.818, 4.419, 19.058], [1.448, 3.249, 23.459], [3.191, 0.394, 21.445], [4.514, 2.887, 13.751], [3.199, 5.644, 21.445], [10.195, 0.393, 21.446], [3.088, 10.274, 19.475], [4.948, 8.5, 23.453], [6.696, 0.394, 21.445], [5.782, 0.874, 16.096], [4.341, -0.148, 15.387], [1.446, 0.441, 23.404], [6.701, 5.644, 21.442], [6.702, 2.922, 21.642], [3.197, 9.647, 23.03], [10.138, 7.861, 13.523], [0.302, 3.533, 16.456], [0.534, 6.498, 15.08], [0.682, 3.078, 14.788], [8.492, 9.395, 16.632], [9.82, 1.141, 14.788], [5.05, 9.48, 19.613], [2.462, 5.58, 11.982], [1.028, 9.668, 19.235], [10.538, 4.761, 19.493], [10.224, 5.256, 17.239], [3.31, 6.322, 17.645], [6.326, 4.713, 14.538], [10.182, 7.856, 17.328], [6.952, 4.567, 17.375], [3.281, 9.539, 13.69], [3.374, 5.632, 19.307], [2.216, 8.437, 15.331], [1.862, 10.084, 16.558], [4.481, 2.576, 16.488], [3.2, 0.833, 17.866]]}, "notes_on_the_results": {"known_limit": "Where our DFT code holds a lanthanide's 4f shell in the core, it uses pslibrary's PAW files with an added f projector. That projector was set by agreement with VASP, so a repeat in VASP isn't wholly independent. "}, "run_times": ["melt and quench of 2 cells with the learned potential PET-MAD, 64 runs (165 atoms): 2,099 to 6,058 s each on 4 vCPUs (AMD EPYC, Intel Xeon).", "r²SCAN relaxation in our DFT code, 128 runs (165 atoms): 140 to 911 s each on 16 vCPUs (AMD EPYC, Intel Xeon).", "HSE06 single point in our DFT code, 4 runs (165 atoms): 481 to 736 s each on 16 vCPUs (AMD EPYC)."]}